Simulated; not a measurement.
{"formula": "V3GeCN", "space_group": "P-3m1", "property": "relaxed structure and formation energy", "method": {"name": "r²SCAN", "program": "dft", "known_error": "On magnetic metals in our tests, it missed measured formation enthalpies by 0.08 eV per atom and volumes by 2% on average. Its competing phases and elements may have used any of our builds. Put on one zero, their energies agreed within 0.13 meV per atom in nine of ten, but about one magnetic run in fifty ended in another state."}, "notes": ["A learned potential took the relaxation's first steps, and DFT finished it. No distortion of lower symmetry was looked for, except any that an order of spins or orbitals brings, so the crystal may be unstable against one.", "The hull is built from a list of measured and predicted phases of these elements, in the same method. Most of those were relaxed by a learned potential and then loosely by DFT, which in a few left the potential's cell as it was.", "In our tests the cohesive energies of 22 transition metals missed by 0.4 eV per atom on average, and a compound carries its elements' errors in proportion.", "The states at the Fermi level are averaged over about 0.1 eV.", "A label such as V1 counts that element's sites, in the structure's order.", "Our list of phases has no other structure of this formula, so none was compared.", "r²SCAN can give a metal moments that are too large, or that the real one lacks, and can choose the wrong order."], "values": {"formation_energy_eV_per_atom": -0.735, "energy_above_hull_meV_per_atom": 74, "cohesive_energy_eV_per_atom": 5.78, "band_gap_eV": 0.0, "states_at_fermi_level_per_eV_per_atom": 0.59, "unenhanced_sommerfeld_coefficient_mJ_per_K2_per_mol_of_atoms": 1.4, "density_g_per_cm3": 6.37, "volume_Å3_per_atom": 10.92, "magnetic_order": "antiferromagnetic", "kind_of_order_is_decided_in_this_method": true, "net_moment_μB_per_formula_unit": 0.0, "dimensions_of_bonding": 3, "is_polar": false, "nearest_neighbours_Å": {"V–C": 2.0, "V–N": 2.03, "V–Ge": 2.65}, "neighbours": {"V1": "6 N at 2.09 Å and 12 V (6 at 2.86 and 6 at 2.96 Å) [VN₆ octahedron]", "V2": "6 C at 2.10 Å and 12 V (6 at 2.84 and 6 at 2.96 Å) [VC₆ octahedron]", "V3": "3 N at 2.03 Å, 3 Ge at 2.67 Å and 9 V (3 at 2.86 and 6 at 2.96 Å)", "V4": "3 C at 2.00 Å, 3 Ge at 2.65 Å and 9 V (3 at 2.84 and 6 at 2.96 Å)", "Ge": "6 V (3 at 2.65 and 3 at 2.67 Å) and 6 Ge at 2.96 Å [anticuboctahedron]", "C": "6 V (3 at 2.00 and 3 at 2.10 Å) [CV₆ octahedron, angles 87 to 95°]", "N": "6 V (3 at 2.03 and 3 at 2.09 Å) [NV₆ octahedron]"}, "lowest_mixture_of_other_formulas": [{"formula": "V2GeC", "space_group": "P6_3/mmc", "share_of_atoms": 0.667, "formation_energy_eV_per_atom": -0.536, "structure_is_from": "the Materials Project"}, {"formula": "VN", "space_group": "P-6m2", "share_of_atoms": 0.333, "formation_energy_eV_per_atom": -1.355, "structure_is_from": "the Materials Project"}], "energy_above_that_mixture_meV_per_atom": 74}, "structure": {"cell": {"a": 2.961, "c": 17.268}, "sites": [["V", "1a", 0, 0, 0], ["V", "1b", 0, 0, 0.5], ["V", "2d", "1/3", "2/3", 0.1331], ["V", "2d", "1/3", "2/3", 0.3687], ["Ge", "2c", 0, 0, 0.2518], ["C", "2d", "1/3", "2/3", 0.5706], ["N", "2d", "1/3", "2/3", 0.9305]], "relaxed_in": "r²SCAN", "before_relaxation": {"source": "a calculated one from the Open Quantum Materials Database", "space_group": "P-3m1", "cell": {"a": 2.945, "c": 17.211}, "sites": [["V", "1a", 0, 0, 0], ["V", "1b", 0, 0, 0.5], ["V", "2d", "1/3", "2/3", 0.1304], ["V", "2d", "1/3", "2/3", 0.3675], ["Ge", "2c", 0, 0, 0.2494], ["C", "2d", "1/3", "2/3", 0.5709], ["N", "2d", "1/3", "2/3", 0.9303]]}}, "notes_on_the_results": {"notes": ["Through its 0 to 6 C and 0 to 6 N, each V shares edges with 3 to 12 V, and corners with 6 to 9 V (V–N/C–V 94 to 178°). That count leaves out Ge.", "The formation energy is relative to bcc V, diamond Ge, graphite and N₂ molecules.", "In its magnetic order, a distortion strains the crystal by up to 1.0% and shifts atoms by up to 0.01 Å, which is averaged out in the structure that is given. Before that averaging, V1 has 6 N (2 at 2.07 and 4 at 2.10 Å)."]}, "run_times": {"relaxation_and_ground_state": ["The learned potential PET-OMat, first guess at the structure, which DFT may not use (12 atoms): 10 s on 4 vCPUs (AMD EPYC).", "r²SCAN single point, 4 runs (12 atoms, spin-polarised): from 91 s to 9.7 min (both of those: 441 k-points, light settings) on 4 vCPUs (Intel Xeon), summing to 18 min.", "r²SCAN relaxation, 3 runs (spin-polarised): from 17 s (12 atoms, 441 k-points, 7 steps) to 47 s (24 atoms, 168 k-points, 6 steps) on 16 vCPUs, summing to 88 s.", "r²SCAN single point, 16 runs (12 atoms, 441 k-points, light settings): from 14 s to 1.8 min (spin-polarised) on 4 vCPUs (Intel Xeon), summing to 13 min.", "r²SCAN single point, 14 runs (spin-polarised): from 7 s (12 atoms, 576 k-points, light settings) to 57 s (24 atoms, 450 k-points) on 16 vCPUs, summing to 6.0 min.", "r²SCAN single point with band energies (24 atoms, 450 k-points, bands at 222 k-points, spin-polarised): 74 s on 16 vCPUs (AMD EPYC).", "Together these used 4.4 vCPU-hours."]}}